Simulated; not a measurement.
{"formula": "Ti2Mo", "space_group": "C2/m", "property": "relaxed structure and formation energy", "method": {"name": "r²SCAN", "program": "dft", "known_error": "On alloys and other crystals with few anions or none in our tests, it missed measured formation enthalpies by 0.05 eV per atom and volumes by 1.5% on average. Its competing phases and elements may have used one too. Put on one zero, their energies agreed within 0.13 meV per atom in nine of ten, but about one magnetic run in fifty ended in another state."}, "notes": ["A learned potential took the relaxation's first steps, and DFT finished it. No distortion of lower symmetry was looked for, except any that an order of spins or orbitals brings, so the crystal may be unstable against one.", "The hull is built from a list of measured and predicted phases of these elements, in the same method. Most of those were relaxed by a learned potential and then loosely by DFT, which in a few left the potential's cell as it was.", "In our tests the cohesive energies of 22 transition metals missed by 0.4 eV per atom on average, and a compound carries its elements' errors in proportion.", "The states at the Fermi level are averaged over about 0.1 eV.", "A label such as Ti1 counts that element's sites, in the structure's order.", "The formation energy is relative to ω-Ti (lower in r²SCAN than its usual form) and bcc Mo."], "values": {"formation_energy_eV_per_atom": -0.087, "energy_above_hull_meV_per_atom": 0, "cohesive_energy_eV_per_atom": 5.09, "band_gap_eV": 0.0, "states_at_fermi_level_per_eV_per_atom": 1.0, "unenhanced_sommerfeld_coefficient_mJ_per_K2_per_mol_of_atoms": 2.37, "density_g_per_cm3": 6.5, "volume_Å3_per_atom": 16.33, "magnetic_order": "none", "dimensions_of_bonding": 3, "is_polar": false, "nearest_neighbours_Å": {"Mo–Mo": 2.58, "Ti–Mo": 2.65}, "neighbours": {"Ti1": "6 Mo (3 at 2.65 to 2.71 and 3 at 3.20 to 3.42 Å) and 8 Ti at 2.78 to 3.09 Å", "Ti2": "5 Mo (4 at 2.73 to 2.80 and 1 at 3.26 Å) and 9 Ti at 2.87 to 3.21 Å", "Mo": "3 Mo (1 at 2.58 and 2 at 3.33 Å) and 11 Ti (7 at 2.65 to 2.80 and 4 at 3.20 to 3.42 Å)"}, "lowest_mixture_of_other_formulas": [{"formula": "Ti3Mo2", "space_group": "R-3m", "share_of_atoms": 0.833, "formation_energy_eV_per_atom": -0.101, "structure_is_by_analogy": true}, {"formula": "Ti", "share_of_atoms": 0.167}], "energy_above_that_mixture_meV_per_atom": -4}, "structure": {"cell": {"a": 9.656, "b": 4.46, "c": 5.567, "beta": 125.16}, "sites": [["Ti", "4i", 0.0241, 0, 0.2711], ["Ti", "4i", 0.3255, 0, 0.8977], ["Mo", "4i", 0.3453, 0, 0.419]], "relaxed_in": "r²SCAN", "before_relaxation": {"source": "a guess, made by putting other elements into another crystal's structure, and relaxing or resizing it with learned potentials", "space_group": "C2/m", "cell": {"a": 9.686, "b": 4.467, "c": 5.575, "beta": 124.57}, "sites": [["Ti", "4i", 0.0324, 0, 0.2769], ["Ti", "4i", 0.3217, 0, 0.8985], ["Mo", "4i", 0.3466, 0, 0.4214]]}}, "notes_on_the_results": {"notes": ["Another structure of this formula, one from OQMD in space group I4/mmm, lies 48 meV per atom above the crystal.", "The relaxed crystal is itself among the listed phases, one built by analogy with a form of TiTaMo.", "No lower state came from starting with parallel or opposed spins."]}, "run_times": {"relaxation_and_ground_state": ["The learned potential PET-MAD, first guess at the structure, which DFT may not use (6 atoms): 10 s on 4 vCPUs (Intel Xeon).", "r²SCAN single point, 15 runs (6 atoms): from 8 s (384 k-points, light settings) to 23 s (384 k-points, spin-polarised, light settings) on 4 vCPUs (AMD EPYC), summing to 4.2 min.", "r²SCAN single point, 2 runs (12 atoms, 192 k-points, spin-polarised, light settings): 11 to 12 s each on 16 vCPUs (AMD EPYC).", "r²SCAN relaxation (6 atoms, 400 k-points, 7 steps): 9 s on 16 vCPUs (AMD EPYC).", "r²SCAN single point with band energies (6 atoms, 480 k-points, bands at 578 k-points): 11 s on 16 vCPUs (AMD EPYC).", "Together these used 29 vCPU-minutes."]}}